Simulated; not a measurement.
{"formula": "Co2ZnC", "space_group": "R3m", "property": "Bader charges", "method": {"name": "r²SCAN, with Bader's analysis of the density", "program": "our DFT code", "known_error": "In our tests on over 100 crystals, our DFT code's and VASP's mean charges of an element differed by 0.01 e in the median, and by about 0.3 e at most, in perchlorates, where our DFT code's match a calculation with all the electrons."}, "notes": ["A Bader charge is not an oxidation state: in a salt it's usually smaller, and in an alloy it also counts how the atoms share the space.", "Our own script averages the atoms' charges, and gives any maximum of the density on a bond between two like atoms of a non-metal or metalloid to those atoms.", "Electrons between the atoms, as in an electride, count as an atom's unless the density has a maximum there.", "The remaining notes are on the crystal's structure and ground state.", "r²SCAN puts the magnetic metals Cr, Fe and Co too low in energy beside many of their compounds, so one that has been made can seem unstable, most of all where that element is among its competing phases."], "structure": {"cell": {"a": 2.802, "c": 17.902}, "sites": [["Co", "3a", 0, 0, 0], ["Co", "3a", 0, 0, 0.2249], ["Zn", "3a", 0, 0, 0.4462], ["C", "3a", 0, 0, 0.6129]], "relaxed_in": "r²SCAN", "starting_structure": "a calculated one from the Alexandria database"}, "values": {"mean_charges_e": {"Co": 0.38, "Zn": 0.15, "C": -0.92}, "mean_basin_volumes_Å3": {"Co": 9.9, "Zn": 13.2, "C": 7.6}}, "ground_state": {"method": "r²SCAN", "program": "our DFT code", "energy_above_hull_meV_per_atom": 195, "magnetic_order": "none"}, "run_times": {"this_property": ["Our DFT code, r²SCAN single point with Bader charges (4 atoms, 6,272 k-points): 36 s on 4 vCPUs (AMD EPYC)."]}}